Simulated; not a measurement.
{"formula": "CuZn", "space_group": "Pm-3m", "property": "sound speeds, the Debye temperature, and rough estimates of the thermal conductivity", "method": {"name": "Christoffel's equation for sound, starting from the crystal as relaxed in BEEF-vdW", "program": "VASP 6.6.1", "run_in": "BEEF-vdW", "by_quantity": ["Debye temperature, longitudinal speed of sound, transverse speed of sound: BEEF-vdW, from the elastic constants"], "in_general": "The elastic constants, from strained cells in the ground state's own method, give the speeds and the Debye temperature. Cahill's model gives the conductivity of a glass, and Slack's formula a rough one for the crystal, with no scattering calculated and the anharmonicity guessed from Poisson's ratio. In our test on 51 measured crystals, with r²SCAN's elastic constants, Slack's was typically off by a factor of 2.6, either way. The ground state's own program gives the stresses. Our own scripts fit the elastic constants to them, and apply the published formulas."}, "values": {"longitudinal_sound_speed_of_a_polycrystal_in_km/s": 4.3, "shear_sound_speed_of_a_polycrystal_in_km/s": 2.04, "Debye_mean_of_the_sound_speeds_in_km/s": 2.09, "highest_sound_speed_in_any_direction_in_km/s": 5.1, "lowest_sound_speed_in_any_direction_in_km/s": 0.97, "acoustic_impedance_of_a_polycrystal_in_MRayl": 34.4, "Debye_temperature_from_the_elastic_constants_in_K": 262, "least_lattice_thermal_conductivity_at_300_K_by_Cahill's_model_in_W/(m_K)": 0.76, "lattice_thermal_conductivity_at_300_K_by_Slack's_formula_in_W/(m_K)": null}, "structure": {"cell": {"a": 2.993}, "sites": [["Cu", "1a", 0, 0, 0], ["Zn", "1b", 0.5, 0.5, 0.5]], "relaxed_in": "BEEF-vdW", "starting_structure": "a measured one from the Crystallography Open Database"}, "notes_on_the_results": {"notes": ["Sound, from the elastic constants by VASP's BEEF-vdW: in a polycrystal 4.30 km/s lengthwise and 2.04 in shear, from a bulk modulus of 103 GPa, a shear modulus of 33.3 GPa and a density of 7.99 g/cm³. Its acoustic impedance is 34.4 MRayl.", "The three waves' speeds in km/s are 3.77, 3.14 and 3.14 along a. Over all directions they range from 0.97 to 5.10.", "Debye temperature: 262 K, from a mean speed of 2.09 km/s, which is over the single crystal's directions and weights the slowest waves most.", "Cahill's model gives 0.76 W/(m K) at 300 K for the conductivity that its lattice would have as a glass, which is roughly the least that it could have.", "In BEEF-vdW it is a metal, whose electrons carry and scatter heat, so Slack's estimate is left out."]}, "run_times": {"this_calculation": ["The learned potential PET-OMat, finite-difference Hessian to precondition DFT's relaxation, 2 runs (2 atoms): 1 s each on 4 vCPUs (Intel Xeon).", "VASP, BEEF-vdW relaxation in a fixed cell for the elastic constants, 2 runs (2 atoms, 27×27×27 k-mesh, 1 step): 3.8 to 3.9 min each on 16 vCPUs (AMD EPYC).", "Together these used 2.1 vCPU-hours."]}}